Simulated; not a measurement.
{"material": "amorphous Ge₂₀S₆₈Te₁₂", "family": "infrared chalcogenide glasses", "design": {"base": "S", "second": "Te", "second_percent": 12, "third": "Ge", "third_percent": 20, "fourth": null, "fourth_percent": 0}, "nominal_atomic_percent": {"Ge": 20.0, "S": 68.0, "Te": 12.0}, "method": "One cell of this glass, which learned potentials quenched from the melt and DFT then relaxed. One cell's values scatter about the glass's. The melts were cooled under a load, which was chosen to bring six trial glasses near their measured densities. So fast a quench leaves more disorder than a real glass has, and the composition may really crystallise or unmix. VASP then calculated the cells in r²SCAN+rVV10 at one k-point, without spin. A cell counts as relaxed if no force is over 0.15 eV/Å. A learned potential proposes how the ions follow a strain or a field, and directions in which it slides are pinned. That can leave one cell's modulus a fifth too high. The moduli are Voigt's averages, an upper bound. Neighbours are counted within 0.4 Å of the sum of their covalent radii but not across four-membered rings, and their means are over the atoms. The mean bond length averages each kind of bond's median. The formation energy is from the elements' crystals and molecules, whose runs had their own cutoff and k-meshes, with no correction. The electrons' responses are plain r²SCAN's. The spectrum is of independent electrons on a finer mesh, with the empty bands raised by HSE06's shift. Tauc's line is fitted where α is 100,000 to 400,000 per cm. The index is at 1550 nm, from that spectrum alone. The index leaves out the defects' absorption, below the Tauc gap or under 0.25 eV in r²SCAN. A nearly gapless cell's index can be a fifth from the others'.", "check_against_measurements": {"summary": "Against measurements on chalcogenide films and glasses, this method's mean error, and its root-mean-square error in a change, were: density 3% low and 4% (32 cases, and 1 with no value); Young's modulus 14% low and 20% (32 cases); index 7% high and 11% (18 cases); dielectric constant κ 4% high and 24% (8 cases, and 2 with no value); Tauc gap 22% low and 29% (27 cases). Over amorphous materials of all sorts, they were 1% high and 2% for 50 bond lengths, and 1% high and 13% for 53 coordination numbers. Between like materials the Tauc gap did no better than predicting no change. There were too few cases to judge dielectric constant κ. No formation energy or thermal conductivity was compared.", "properties": {"density": {"bar": "met", "least_change_taken_as_resolved": "10%"}, "Young's modulus": {"bar": "missed, with an error in a change of 20%, against a bar of 13% and 44% for predicting no change", "least_change_taken_as_resolved": "22%"}, "refractive index": {"bar": "missed, with an error in a change of 11%, against a bar of 3.5% and 22% for predicting no change", "least_change_taken_as_resolved": "13%"}, "mean bond length": {"bar": "missed, with an error in a change of 2.7% among films, against a bar of 2% and 22% for predicting no change", "least_change_taken_as_resolved": "4%"}, "mean coordination number": {"bar": "missed, with an error in a change of 13% (15% among films), against a bar of 10% and 69% for predicting no change", "least_change_taken_as_resolved": "17%"}}, "failed": {"Tauc gap, between like materials": "an error in a change of 29%, against a bar of 9% and 24% for predicting no change"}}, "doubts": ["Its gap in r²SCAN is under 0.25 eV on the spectrum's finer mesh, and defect levels often inflate such a cell's ε∞, which here is 5.4."], "atoms_in_the_cell": {"Ge": 20, "S": 68, "Te": 12}, "density_g_per_cm3": 2.933, "youngs_modulus_gpa": 14.061, "mean_coordination": 2.4, "mean_bond_length_angstrom": 2.255, "formation_energy_ev_per_atom": -0.126, "static_dielectric_constant": 7.859, "refractive_index": 2.277, "tauc_gap_ev": 1.667, "bulk_modulus_gpa": 9.827, "shear_modulus_gpa": 5.573, "electronic_dielectric_constant": 5.383, "hse06_gap_between_levels_at_gamma_ev": 0.544, "failures": [], "structure_from_the_learned_potential": {"cubic_cell_side_angstrom": 14.177, "positions_angstrom": {"Ge": [[0.373, 8.225, 3.077], [11.899, 4.999, 6.114], [9.262, 4.911, 7.373], [2.141, 10.16, 9.363], [0.894, 11.847, 3.157], [8.765, 10.326, 0.933], [6.76, 13.44, 7.196], [4.289, 8.514, 11.519], [4.434, 6.88, 0.372], [10.706, 7.643, 0.001], [12.426, 10.383, 4.749], [8.832, 12.452, 9.789], [13.743, 0.27, 8.71], [3.599, 7.24, 8.501], [7.365, 7.992, 13.052], [9.449, 12.031, 6.229], [2.225, 5.467, 2.366], [11.396, 0.342, 11.18], [0.691, 11.998, 6.606], [0.394, 5.476, 5.044]], "S": [[1.398, 7.469, 4.891], [13.729, 10.087, 6.531], [7.38, 2.344, 9.222], [5.081, 1.488, 3.78], [13.533, 1.423, 3.527], [9.398, 7.436, 12.385], [3.342, 0.433, 13.029], [6.604, 6.429, 0.274], [1.393, 9.937, 2.103], [14.09, 7.72, 10.087], [12.412, 8.522, 3.539], [10.24, 10.261, 5.171], [5.665, 8.008, 8.039], [1.984, 4.162, 4.168], [7.998, 11.388, 2.729], [10.421, 6.622, 6.527], [11.926, 1.762, 12.828], [11.99, 1.461, 9.356], [12.621, 5.106, 4.015], [3.06, 5.399, 7.376], [13.891, 5.108, 7.128], [3.084, 6.864, 10.629], [12.106, 7.699, 10.271], [8.987, 4.837, 2.683], [4.03, 10.483, 10.518], [11.516, 9.148, 8.832], [2.652, 3.987, 0.766], [3.781, 8.821, 13.655], [0.57, 9.557, 10.875], [11.639, 5.659, 0.416], [9.224, 14.069, 11.321], [9.09, 5.093, 9.62], [13.339, 13.624, 6.672], [7.087, 4.1, 2.502], [8.403, 0.78, 6.696], [4.0, 6.799, 2.544], [4.754, 1.709, 5.773], [0.016, 12.938, 10.335], [2.159, 12.146, 4.956], [12.482, 8.94, 13.675], [1.208, 1.667, 8.088], [9.536, 8.404, 1.739], [10.369, 11.423, 13.915], [7.906, 0.622, 1.582], [10.401, 12.457, 8.194], [6.684, 12.901, 9.333], [12.365, 12.528, 11.199], [12.259, 2.248, 2.129], [7.283, 11.558, 6.143], [2.147, 12.151, 8.309], [7.011, 10.062, 13.776], [9.481, 14.037, 5.178], [5.242, 8.199, 6.008], [12.059, 10.639, 0.566], [2.222, 8.752, 7.658], [12.895, 12.21, 3.593], [8.879, 10.493, 10.824], [6.035, 1.695, 10.615], [5.747, 2.719, 13.919], [1.587, 13.264, 1.608], [9.082, 3.097, 10.113], [4.647, 14.065, 6.701], [10.644, 3.264, 6.695], [1.022, 3.069, 11.592], [4.487, 1.1, 0.367], [6.346, 7.786, 11.098], [3.065, 5.405, 13.5], [0.466, 6.589, 1.573]], "Te": [[11.627, 0.401, 0.674], [9.167, 8.988, 8.957], [7.185, 7.196, 5.017], [1.641, 1.252, 2.796], [9.778, 4.172, 0.443], [4.468, 3.803, 8.482], [6.465, 12.9, 1.605], [5.001, 3.606, 11.824], [7.521, 1.99, 3.579], [2.609, 2.102, 10.025], [0.982, 1.168, 13.13], [6.936, 4.707, 6.166]]}}, "structure_relaxed_by_dft": {"cubic_cell_side_angstrom": 14.3, "positions_angstrom": {"Ge": [[0.368, 8.386, 2.992], [11.916, 5.246, 6.111], [9.227, 5.023, 7.267], [2.098, 10.092, 9.456], [0.947, 11.965, 3.192], [8.625, 10.474, 1.01], [6.94, 13.648, 7.206], [4.279, 8.466, 11.643], [4.457, 6.878, 0.416], [10.717, 7.868, 0.018], [12.56, 10.495, 4.776], [9.08, 12.601, 9.844], [14.021, 0.204, 8.719], [3.537, 7.121, 8.652], [7.361, 8.089, 13.225], [9.639, 12.155, 6.282], [2.203, 5.548, 2.45], [11.679, 0.414, 11.185], [0.746, 11.998, 6.642], [0.328, 5.761, 5.096]], "S": [[1.392, 7.731, 4.848], [13.745, 10.179, 6.648], [7.416, 2.319, 9.214], [4.45, 1.219, 3.676], [13.362, 1.466, 3.47], [9.404, 7.575, 12.53], [3.492, 0.199, 13.197], [6.643, 6.513, 0.341], [1.34, 10.112, 1.979], [14.17, 7.734, 10.418], [12.523, 8.693, 3.463], [10.362, 10.405, 5.124], [5.58, 7.953, 8.178], [1.919, 4.372, 4.341], [7.765, 11.377, 2.835], [10.299, 6.787, 6.396], [12.307, 1.878, 12.752], [12.299, 1.472, 9.318], [12.713, 5.307, 4.037], [3.093, 5.254, 7.52], [13.88, 5.497, 7.179], [3.098, 6.758, 10.801], [12.181, 7.773, 10.528], [8.796, 5.101, 2.822], [4.014, 10.402, 10.57], [11.628, 9.032, 8.92], [2.739, 3.968, 0.979], [3.704, 8.764, 13.762], [0.588, 9.599, 11.064], [11.63, 5.888, 0.528], [9.495, 0.001, 11.312], [8.953, 5.177, 9.523], [13.627, 13.736, 6.655], [7.196, 3.874, 2.543], [8.707, 0.774, 6.834], [3.977, 6.904, 2.582], [4.715, 1.689, 5.595], [0.113, 12.986, 10.342], [2.236, 11.97, 5.003], [12.363, 9.322, 13.782], [1.44, 1.535, 8.099], [9.495, 8.549, 1.747], [10.191, 11.733, 14.242], [8.087, 0.358, 1.469], [10.646, 12.467, 8.255], [6.937, 13.036, 9.374], [12.582, 12.688, 11.242], [12.409, 2.485, 1.989], [7.462, 11.725, 6.19], [2.217, 12.06, 8.344], [6.94, 10.173, 13.869], [9.772, 14.188, 5.308], [5.128, 8.166, 6.166], [11.89, 10.896, 0.714], [2.074, 8.581, 7.827], [13.092, 12.36, 3.698], [9.135, 10.66, 10.961], [6.257, 1.632, 10.727], [6.024, 2.305, 13.932], [1.609, 13.586, 1.838], [9.154, 3.188, 9.939], [4.811, 0.026, 6.867], [10.761, 3.458, 6.769], [1.403, 2.911, 11.621], [4.461, 1.192, 0.415], [6.37, 7.827, 11.246], [3.173, 5.267, 13.734], [0.455, 6.66, 1.574]], "Te": [[11.461, 0.823, 0.505], [9.272, 9.122, 9.121], [7.064, 7.249, 5.097], [1.592, 1.257, 3.292], [9.683, 4.534, 0.608], [4.762, 3.828, 8.458], [6.346, 13.001, 1.735], [5.265, 3.525, 11.999], [8.1, 1.756, 3.417], [2.88, 1.928, 9.999], [1.211, 1.015, 13.166], [6.928, 4.624, 6.038]]}}, "run_times": ["melt and quench on a learned NEP in LAMMPS, and an anneal on PET-MAD-S 1.6, 6 runs (100 atoms): 1,073 to 1,387 s each on 4 vCPUs (AMD EPYC).", "r²SCAN+rVV10 relaxation in VASP, 6 runs (100 atoms): 364 to 1,328 s each on 16 vCPUs (AMD EPYC).", "r²SCAN response to a field in VASP, 4 runs (100 atoms): 2,244 to 4,289 s each on 16 vCPUs (AMD EPYC, Intel Xeon).", "r²SCAN+rVV10 force constants in VASP, 4 runs (100 atoms): 827 to 1,021 s each on 16 vCPUs (AMD EPYC).", "r²SCAN+rVV10 elastic constants in VASP, 6 runs (100 atoms): 718 to 1,726 s each on 16 vCPUs (AMD EPYC, Intel Xeon).", "HSE06 levels in VASP, 4 runs (100 atoms): 184 to 259 s each on 16 vCPUs (AMD EPYC, Intel Xeon).", "r²SCAN optical spectrum in VASP, 4 runs (100 atoms): 576 to 888 s each on 16 vCPUs (AMD EPYC, Intel Xeon)."]}